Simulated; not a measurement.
{"formula": "MnSn", "space_group": "P6/mmm", "property": "magnetic moments under pressure", "method": {"name": "r²SCAN, from cells of slightly less and more volume with the shape and atoms relaxed, at 0 K", "program": "dft", "known_error": "In our tests of r²SCAN on three strongly magnetic metals, the net moment's fall with pressure was within 12% of the measured one in two of them, but three times too small in YFe₂, and in 29 crystals whose d ln m/d ln V was 1 or more, another meta-GGA found no magnetic order in half, and typically differed by a factor of two in the rest."}, "notes": ["r²SCAN can give V, Cr or Mn moments that are too large, or that the real metal lacks, and may then make it far too soft. In one test, on ten metals in which a third or more of the atoms were of those elements and had at least 1 μB, three bulk moduli were 24 to 43% below the measured ones, and the rest within 18%.", "The values leave out spin–orbit coupling.", "The remaining notes are on the crystal's structure and ground state.", "r²SCAN puts grey tin, the reference for Sn, about 0.1 eV per atom too far below white tin, the metal (against the real difference in Mehl et al., arXiv:2010.07168). So a metal's formation energy can be about 0.1 eV too high for each Sn atom, as our fit to measured intermetallics also finds, with a wide scatter. That changes its energy above the hull only where elemental Sn is a competing phase.", "r²SCAN can give a metal moments that are too large, or that the real one lacks, and can choose the wrong order.", "r²SCAN's large moments on Mn made several metals' volumes over 5% too large in our tests."], "caution": "The crystal's structure or ground state is in some doubt; see the notes after the results.", "structure": {"cell": {"a": 5.524, "c": 4.559}, "sites": [["Mn", "3f", 0.5, 0, 0], ["Sn", "1a", 0, 0, 0], ["Sn", "2d", "1/3", "2/3", 0.5]], "relaxed_in": "r²SCAN", "starting_structure": "a calculated one from the Open Quantum Materials Database"}, "values": {"log_moment_slope_with_log_volume": 0.94, "hydrostatic_bulk_modulus_GPa": 62.7}, "ground_state": {"method": "r²SCAN", "program": "dft", "energy_above_hull_meV_per_atom": 10, "magnetic_order": "antiferromagnetic"}, "notes_on_the_results": {"notes": ["With 2% less and more volume (steps of 0.02 in ln V), and the shape and atoms relaxed, in the same magnetic order, the pressure changes by +1.32 and −1.19 GPa, which is a bulk modulus of 62.7 GPa. Each 1% of volume changes a by 0.35% and c by 0.31%.", "The integral of the spin density's size, which is 1.90 μB per atom, changes by −1.92% when squeezed and by +1.85% when stretched, so d ln m/d ln V is 0.94.", "The remaining notes are on the crystal's structure and ground state.", "In its magnetic order, a distortion strains the crystal by up to 0.3% and shifts atoms by up to 0.05 Å, which is averaged out in the structure that is given."]}, "run_times": {"this_property": ["r²SCAN relaxation in a fixed cell, 6 runs (12 atoms, 378 k-points, spin-polarised): from 21 s (1 step) to 69 s (4 steps) on 16 vCPUs (AMD EPYC), summing to 5.3 min."]}}